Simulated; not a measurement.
{"material": "amorphous SiO₂/largely crystalline HfO₂ with an oxide layer of 50% Ga and 50% Ti", "family": "dipole layers between amorphous silica and largely crystalline hafnia", "design": {"dopant": "Ga", "codopant": "Ti", "share": 50}, "added_cations_1e14_per_cm2": {"Ga": 3.63, "Ti": 3.63}, "method": "Learned potentials made this structure. NEP89 quenched the two films, and PET-MAD relaxed them, and then, with every mass set to 25 u, melted the middle of the stack at 5000 K, held it at 3200 K for 4.5 ps, cooled it to 1400 K in 9 ps and then to 100 K, and relaxed it. r²SCAN at 500 eV (PAW, Γ point, dipole correction) then relaxed it for up to 12 steps, towards 0.12 eV/Å. Atoms tagged 0 stayed where the potentials put them, and those tagged 2 moved as one body. The undoped stacks' and crystalline oxides' values were calculated beforehand in the DFT code, with the same PAW files. A threshold shift is the vacuum step of a blank, which is the same stack with a layer of HfO₂, less this stack's.", "check_against_measurements": "This method missed its check: for six elements, differences between mean shifts were 0.32 V off, where 0.25 was allowed and predicting no change gives 0.44. That supports a large change's direction, and not its size. The other quantities are unchecked. No measured shift was compared for Ga. Measured with Ti alone, in other stacks: about +0.25 V for 1 nm of its oxide (Maeng et al., Applied Physics Letters 96, 082905, 2010).", "limits": "There is no silicon channel, gate metal or fixed charge, and the layer was put at the interface by hand. The potentials have no explicit long-range electrostatics. PET-MAD's energies favour large dipoles more than r²SCAN's do, so it probably exaggerates differences between layers. The slab's free faces can set its gap. The melt's height is fixed by an assumed volume for each oxide, which the added thickness mostly repeats.", "note": "This is one small glass. Its step scatters from glass to glass by 0.6 to 1.2 V, depending on the layer, so only the mean of many is a prediction. A state's shares are as the DFT code divides it among the atoms, and another division would give other shares.", "zero_of_the_shifts": "The blank only adds HfO₂ to HfO₂, which should shift nothing, yet its vacuum step lies 0.26 ± 0.05 V from that of the stack with no layer, for an unknown cause. So the zero of these shifts is unsure by about that much, and those from the blank were mostly more negative than the measured ones.", "threshold_shift_of_all_cells_V": {"mean": 0.102, "standard_error": 0.063, "cells": 127, "mean_from_the_stack_with_no_layer": 0.364}, "r2SCAN": {"vacuum_step_hafnia_less_silica_eV": -1.674, "slab_gap_eV": 3.542, "highest_filled_state_shares": {"Si": 0.0, "O": 0.93, "Hf": 0.04, "Ti": 0.0, "Ga": 0.02}, "lowest_empty_state_shares": {"Si": 0.01, "O": 0.21, "Hf": 0.04, "Ti": 0.74, "Ga": 0.0}, "threshold_shift_V": 0.278, "largest_force_left_eV_per_angstrom": 0.216, "dopants": {"Ga": {"effective_coordination_number": 4.15, "oxygen_bond_angstrom": 1.876, "share_of_its_oxygens_on_Si": 0.42, "share_of_its_oxygens_on_Hf": 0.5}, "Ti": {"effective_coordination_number": 4.88, "oxygen_bond_angstrom": 1.904, "share_of_its_oxygens_on_Si": 0.26, "share_of_its_oxygens_on_Hf": 0.74}}, "Si_O_Si_bridges": 42, "oxygens_on_one_Si": 12, "O_O_bonds": 0}, "structure_from_the_learned_potentials": {"cell_angstrom": [10.5, 10.5, 29.0], "elements": "Si O O Si O O O O O O O O O O Si O O O O Si O Si O Si O O O Si O O Si O Si Si O O O O O Si O O Si Si Si Si Si O O O O O O Si Si O O O Si Si Si Si O O O O O O Si Si O O O O Hf O O Hf Hf O O Hf O O O O O Hf Hf O O Hf Hf O O Hf O O O O O Hf O O O Hf Hf Hf O O Hf O O O Hf O O O O O O O O Hf O Hf Hf Hf Hf O O O O O O O O Hf Hf Hf Hf O O O O O O O O O Ti Ga O Ti O O O O O Ga Ga O Ga Ti O Ti", "tags": "1001111100110100100000001010110110011001000101000001100100111100111110012212212222211111122211212111212122211212122211221122112121112212122211111111111111111111111111", "positions_angstrom": [[5.519, 5.232, 10.13], [6.033, 1.217, 6.536], [3.886, 8.082, 8.852], [1.284, 4.559, 13.921], [1.235, 1.414, 12.058], [0.314, 6.752, 12.02], [10.109, 0.43, 10.182], [6.23, 3.791, 10.235], [4.447, 2.524, 8.262], [1.002, 2.716, 5.499], [3.697, 2.48, 12.81], [6.718, 1.403, 10.257], [8.086, 0.843, 8.221], [1.401, 7.842, 9.913], [3.244, 1.565, 8.792], [6.092, 9.52, 8.068], [0.532, 4.172, 12.521], [9.304, 9.105, 8.27], [6.905, 5.936, 6.264], [1.547, 9.244, 6.102], [5.449, 5.414, 8.515], [9.769, 4.477, 8.731], [0.288, 3.91, 7.631], [2.596, 6.413, 6.226], [6.831, 0.234, 12.554], [10.462, 9.365, 5.823], [7.932, 9.634, 10.376], [6.982, 0.121, 7.238], [5.033, 6.441, 13.193], [4.075, 5.352, 10.963], [2.14, 1.703, 6.114], [8.685, 5.376, 12.374], [3.63, 6.097, 12.375], [4.805, 9.402, 9.039], [7.857, 9.764, 6.17], [8.663, 3.286, 9.158], [2.84, 7.482, 12.048], [8.753, 5.523, 8.041], [1.642, 5.239, 5.628], [2.835, 1.437, 11.917], [5.622, 3.816, 6.363], [9.032, 7.354, 6.207], [8.516, 5.862, 6.477], [6.666, 10.442, 10.96], [4.952, 2.414, 6.712], [0.129, 0.267, 11.762], [9.152, 8.893, 6.635], [4.192, 6.049, 6.206], [2.104, 0.169, 5.562], [2.278, 7.878, 5.52], [9.487, 4.816, 5.616], [3.044, 1.808, 10.356], [0.828, 9.315, 11.964], [5.515, 5.344, 6.879], [2.284, 7.912, 8.603], [5.33, 9.616, 10.568], [2.138, 6.531, 7.781], [2.01, 1.713, 7.75], [8.913, 10.309, 9.264], [1.35, 7.867, 11.52], [10.169, 5.294, 11.722], [7.529, 2.846, 10.245], [3.814, 0.082, 8.63], [1.738, 9.137, 7.706], [10.355, 5.034, 10.122], [9.505, 0.44, 12.893], [6.49, 6.199, 11.005], [3.35, 10.481, 12.498], [3.704, 10.24, 14.07], [0.465, 4.179, 6.041], [3.65, 2.209, 5.764], [4.289, 8.8, 14.437], [7.287, 10.229, 23.435], [2.039, 3.218, 23.452], [10.448, 10.275, 17.79], [2.04, 10.223, 23.44], [4.483, 6.715, 23.501], [2.316, 8.551, 19.433], [5.912, 3.218, 21.961], [9.727, 3.222, 23.498], [7.287, 3.225, 23.428], [0.667, 10.223, 21.968], [9.729, 6.725, 23.492], [6.095, 3.959, 13.0], [5.008, 0.706, 14.41], [9.084, 1.309, 18.172], [0.945, 3.194, 19.752], [8.898, 5.308, 15.608], [7.488, 5.047, 19.364], [2.039, 6.725, 23.451], [4.483, 3.213, 23.496], [0.669, 3.224, 21.977], [10.117, 6.86, 18.229], [8.878, 5.109, 17.72], [10.052, 4.973, 21.683], [7.212, 8.374, 19.249], [2.076, 8.471, 21.488], [3.404, 10.172, 19.313], [6.585, 10.265, 19.723], [3.521, 3.191, 19.787], [7.324, 8.472, 21.483], [5.543, 7.332, 14.933], [10.05, 8.474, 21.677], [0.946, 6.714, 19.877], [2.079, 4.975, 21.495], [8.582, 8.473, 23.065], [3.331, 1.466, 23.074], [7.415, 1.61, 19.335], [3.663, 4.687, 17.887], [7.325, 4.981, 21.479], [2.451, 1.445, 19.358], [4.482, 10.215, 23.499], [6.181, 7.838, 17.594], [9.728, 10.223, 23.491], [8.578, 1.473, 23.062], [7.322, 1.474, 21.477], [1.615, 3.326, 14.908], [6.082, 6.658, 19.855], [10.051, 1.476, 21.678], [4.796, 1.466, 21.677], [3.768, 1.874, 17.712], [7.2, 5.891, 14.646], [4.801, 4.969, 21.686], [3.331, 8.465, 23.074], [6.116, 3.217, 19.859], [2.268, 4.96, 19.348], [8.579, 4.973, 23.066], [10.078, 3.306, 18.126], [5.913, 10.219, 21.966], [8.617, 6.786, 19.564], [0.809, 5.041, 17.924], [0.148, 5.411, 14.737], [2.075, 1.478, 21.489], [4.799, 8.467, 21.683], [4.378, 3.121, 15.419], [7.289, 6.724, 23.445], [7.184, 2.019, 14.422], [0.67, 6.724, 21.974], [5.918, 6.719, 21.971], [3.334, 4.966, 23.079], [2.645, 2.076, 15.994], [3.438, 6.878, 19.103], [1.017, 8.433, 17.898], [9.2, 7.179, 16.325], [8.889, 8.951, 18.219], [7.506, 0.072, 16.098], [2.579, 0.364, 15.056], [7.173, 8.596, 14.671], [8.671, 3.353, 19.561], [6.52, 2.22, 17.62], [6.892, 5.504, 12.697], [8.198, 1.653, 12.908], [4.388, 6.556, 16.267], [4.822, 3.313, 18.336], [0.88, 10.335, 19.78], [10.107, 9.934, 15.936], [8.362, 2.853, 11.629], [2.68, 5.282, 13.423], [1.187, 1.639, 17.563], [7.784, 1.894, 16.267], [8.573, 8.938, 15.98], [9.093, 3.212, 16.171], [6.654, 10.378, 14.449], [5.156, 2.654, 13.931], [6.091, 4.902, 17.913], [4.927, 6.417, 17.966]]}, "structure_after_r2SCAN": {"cell_angstrom": [10.5, 10.5, 29.0], "elements": "Si O O Si O O O O O O O O O O Si O O O O Si O Si O Si O O O Si O O Si O Si Si O O O O O Si O O Si Si Si Si Si O O O O O O Si Si O O O Si Si Si Si O O O O O O Si Si O O O O Hf O O Hf Hf O O Hf O O O O O Hf Hf O O Hf Hf O O Hf O O O O O Hf O O O Hf Hf Hf O O Hf O O O Hf O O O O O O O O Hf O Hf Hf Hf Hf O O O O O O O O Hf Hf Hf Hf O O O O O O O O O Ti Ga O Ti O O O O O Ga Ga O Ga Ti O Ti", "tags": "1001111100110100100000001010110110011001000101000001100100111100111110012212212222211111122211212111212122211212122211221122112121112212122211111111111111111111111111", "positions_angstrom": [[5.623, 5.284, 10.105], [6.033, 1.217, 6.536], [3.886, 8.082, 8.852], [1.562, 4.654, 13.822], [1.231, 1.455, 12.072], [0.305, 6.831, 11.989], [10.141, 0.446, 10.145], [6.221, 3.798, 10.172], [4.447, 2.524, 8.262], [1.002, 2.716, 5.499], [3.649, 2.608, 12.794], [6.732, 1.44, 10.223], [8.086, 0.843, 8.221], [1.432, 7.872, 9.931], [3.244, 1.565, 8.792], [6.092, 9.52, 8.068], [0.788, 4.271, 12.429], [9.304, 9.105, 8.27], [6.905, 5.936, 6.264], [1.547, 9.244, 6.102], [5.449, 5.414, 8.515], [9.769, 4.477, 8.731], [0.288, 3.91, 7.631], [2.596, 6.413, 6.226], [6.73, 0.381, 12.517], [10.462, 9.365, 5.823], [7.947, 9.684, 10.402], [6.982, 0.121, 7.238], [5.214, 6.726, 13.108], [4.224, 5.575, 10.936], [2.14, 1.703, 6.114], [8.89, 5.366, 12.755], [3.807, 6.294, 12.356], [4.805, 9.402, 9.039], [7.857, 9.764, 6.17], [8.669, 3.266, 9.079], [2.864, 7.601, 12.098], [8.753, 5.523, 8.041], [1.642, 5.239, 5.628], [2.826, 1.541, 11.893], [5.622, 3.816, 6.363], [9.032, 7.354, 6.207], [8.516, 5.862, 6.477], [6.656, 10.49, 10.933], [4.952, 2.414, 6.712], [0.126, 0.317, 11.737], [9.152, 8.893, 6.635], [4.192, 6.049, 6.206], [2.104, 0.169, 5.562], [2.278, 7.878, 5.52], [9.487, 4.816, 5.616], [3.011, 1.877, 10.332], [0.832, 9.376, 11.974], [5.515, 5.344, 6.879], [2.284, 7.912, 8.603], [5.344, 9.622, 10.559], [2.138, 6.531, 7.781], [2.01, 1.713, 7.75], [8.924, 10.322, 9.256], [1.372, 7.934, 11.534], [10.246, 5.327, 11.78], [7.536, 2.886, 10.18], [3.814, 0.082, 8.63], [1.738, 9.137, 7.706], [10.237, 5.044, 10.173], [9.433, 0.506, 12.79], [6.734, 6.207, 10.889], [3.441, 10.598, 12.409], [3.8, 10.38, 13.971], [0.465, 4.179, 6.041], [3.65, 2.209, 5.764], [4.824, 9.162, 14.266], [7.401, 10.51, 23.027], [2.153, 3.498, 23.044], [10.605, 10.53, 17.375], [2.153, 10.503, 23.032], [4.596, 6.995, 23.093], [2.408, 8.815, 19.039], [6.025, 3.499, 21.553], [9.84, 3.502, 23.09], [7.4, 3.506, 23.02], [0.78, 10.504, 21.56], [9.842, 7.006, 23.084], [6.046, 4.225, 12.767], [4.914, 1.053, 14.455], [9.217, 1.55, 17.788], [1.065, 3.444, 19.355], [9.126, 5.489, 15.141], [7.621, 5.312, 18.93], [2.153, 7.006, 23.043], [4.596, 3.493, 23.088], [0.782, 3.505, 21.569], [10.244, 7.119, 17.784], [9.011, 5.35, 17.292], [10.166, 5.253, 21.275], [7.353, 8.635, 18.785], [2.189, 8.751, 21.08], [3.533, 10.409, 18.953], [6.739, 10.518, 19.291], [3.646, 3.458, 19.393], [7.437, 8.753, 21.075], [5.848, 7.503, 14.966], [10.164, 8.755, 21.269], [1.033, 6.995, 19.47], [2.192, 5.256, 21.087], [8.695, 8.754, 22.657], [3.445, 1.746, 22.666], [7.56, 1.873, 18.948], [3.794, 4.987, 17.552], [7.439, 5.261, 21.071], [2.591, 1.689, 18.995], [4.596, 10.496, 23.091], [6.405, 7.987, 17.073], [9.842, 10.504, 23.083], [8.692, 1.754, 22.654], [7.436, 1.754, 21.069], [1.785, 3.373, 14.767], [6.191, 6.958, 19.415], [10.164, 1.757, 21.27], [4.909, 1.747, 21.269], [3.958, 2.056, 17.404], [7.218, 6.008, 14.595], [4.914, 5.25, 21.278], [3.445, 8.745, 22.666], [6.244, 3.489, 19.458], [2.366, 5.213, 18.976], [8.692, 5.253, 22.658], [10.21, 3.57, 17.716], [6.027, 10.499, 21.558], [8.725, 7.049, 19.123], [0.938, 5.293, 17.555], [0.516, 5.585, 14.628], [2.189, 1.758, 21.081], [4.913, 8.747, 21.275], [4.526, 3.478, 15.286], [7.402, 7.005, 23.036], [7.141, 2.379, 14.207], [0.783, 7.004, 21.566], [6.031, 7.0, 21.563], [3.448, 5.247, 22.671], [2.905, 2.096, 15.684], [3.535, 7.118, 18.856], [1.152, 8.693, 17.478], [9.426, 7.397, 15.854], [9.043, 9.186, 17.797], [7.617, 0.284, 15.733], [2.602, 0.257, 14.966], [7.402, 8.729, 14.35], [8.799, 3.626, 19.144], [6.648, 2.474, 17.256], [6.958, 5.687, 12.646], [8.162, 1.751, 12.81], [4.307, 7.01, 16.07], [4.968, 3.568, 17.942], [1.003, 10.575, 19.39], [10.265, 10.235, 15.52], [8.369, 2.98, 11.56], [2.972, 5.35, 13.375], [1.382, 1.815, 17.208], [7.896, 2.116, 15.916], [8.813, 9.171, 15.489], [9.249, 3.409, 15.775], [6.481, 10.397, 14.328], [5.214, 2.922, 13.807], [6.19, 5.16, 17.516], [4.946, 6.629, 17.683]]}, "run_times": ["melt and quench of 2 cells with the learned potential PET-MAD, 64 runs (166 atoms): 3,446 to 5,649 s each on 4 vCPUs (AMD EPYC).", "r²SCAN relaxation, 128 runs (166 atoms): 92 to 744 s each on 16 vCPUs (AMD EPYC, Intel Xeon).", "HSE06 single point, 4 runs (166 atoms): 446 to 1,304 s each on 16 vCPUs (AMD EPYC, Intel Xeon)."]}